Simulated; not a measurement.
{"formula": "K3PuI6", "space_group": "P2_1/c", "property": "electric field gradients and quadrupole couplings", "method": {"name": "r²SCAN+U (U = 1 eV on Pu)", "program": "dft", "known_error": "In our tests on 74 crystals, none a known magnet or with a U, 83 quadrupole couplings lay typically 10% from the measured ones, but small ones can be far off, and in four salts with nearly degenerate d orbitals Fe's Mössbauer splittings were mostly 1.6 to 3 times too large."}, "notes": ["The gradients are for atoms at rest. Vzz is the tensor's principal value of largest size. A coupling is the size of eQVzz/h, for the isotope's tabulated quadrupole moment Q (Stone, IAEA, INDC(NDS)-0833, 2021). A site's number counts its element's sites in the structure's order.", "Spin–orbit coupling is left out, which can move the gradients at and beside Pu and I. In our tests it moved some heavy elements' by next to nothing, and Bi's in Bi₂Se₃ by over half.", "The gradients are those of the magnetic state, whose order, uneven filling of the orbitals or slight distortion can give a site a gradient or an asymmetry that the structure's symmetry forbids. Where it makes a site's atoms differ, the largest is given. An NQR line leaves out the hyperfine field of that order, which would split it.", "The remaining notes are on the crystal's structure and ground state.", "With spin–orbit coupling a gap in r²SCAN+U is usually too narrow, so it needn't be nearer the real one than the gap without.", "r²SCAN+U can choose the wrong magnetic order, or give one to a crystal that really has none."], "caution": "Some of these results are doubtful; see the notes after them.", "values": {"sites": {"K1": {"Vzz_1e21_V_per_m2": 0.26, "asymmetry": 0.82, "isotope": "39K", "quadrupole_coupling_size_MHz": 0.385, "highest_NQR_line_MHz": 0.213}, "K2": {"Vzz_1e21_V_per_m2": -0.8, "asymmetry": 0.89, "isotope": "39K", "quadrupole_coupling_size_MHz": 1.16, "highest_NQR_line_MHz": 0.652}, "Pu": {"Vzz_1e21_V_per_m2": null}, "I1": {"Vzz_1e21_V_per_m2": 8.43, "asymmetry": 0.24, "Vzz_axis": "towards a neighbouring Pu", "isotope": "127I", "quadrupole_coupling_size_MHz": 140, "highest_NQR_line_MHz": 41.6}, "I2": {"Vzz_1e21_V_per_m2": 15.2, "asymmetry": 0.34, "Vzz_axis": "towards a neighbouring Pu", "isotope": "127I", "quadrupole_coupling_size_MHz": 253, "highest_NQR_line_MHz": 74.4}, "I3": {"Vzz_1e21_V_per_m2": 13.6, "asymmetry": 0.53, "Vzz_axis": "towards a neighbouring Pu", "isotope": "127I", "quadrupole_coupling_size_MHz": 227, "highest_NQR_line_MHz": 64.8}}}, "structure": {"cell": {"a": 8.213, "b": 9.113, "c": 14.587, "beta": 123.36}, "sites": [["K", "2a", 0, 0, 0], ["K", "4e", 0.2055, 0.0997, 0.7483], ["Pu", "2d", 0.5, 0, 0.5], ["I", "4e", 0.1236, 0.1731, 0.4349], ["I", "4e", 0.2718, 0.7038, 0.4274], ["I", "4e", 0.4077, 0.0508, 0.2649]], "relaxed_in": "r²SCAN+U (U = 1 eV on Pu)", "starting_structure": "a calculated one from the Alexandria database"}, "ground_state": {"method": "r²SCAN+U", "program": "dft", "energy_above_hull_meV_per_atom": 6, "magnetic_order": "ferromagnetic", "kind_of_order_is_decided_in_this_method": false}, "notes_on_the_results": {"notes": ["In 10²¹ V/m², Vzz comes out as +6.01 (asymmetry 0.45) at Pu. That isn't given as a value, since the f shell may be partly filled, and this calculation can't be relied on for which of its orbitals are filled.", "By Löwdin's projections, I1's p orbital along the axis of Vzz holds 1.78 electrons, and the two across it 1.86 each on average; I2's p orbital along the axis of Vzz holds 1.75 electrons, and the two across it 1.88 each on average; I3's p orbital along the axis of Vzz holds 1.75 electrons, and the two across it 1.87 each on average. These counts move charge from anions to cations, so they compare only between sites with like neighbours, and to about 0.03 electron. In our tests an imbalance of under 0.2 electron followed the gradient poorly.", "Where the asymmetry is near 1, Vzz's sign and axis say little.", "The remaining notes are on the crystal's structure and ground state.", "The ground state's moments on plutonium are the spins alone, without the orbital moments that spin–orbit coupling brings. The real moments on plutonium, and their order, may be quite different, or they may vanish.", "The magnetic order is undecided, since the lowest states are too close to rank with confidence. The spins lie 8.2 Å or more apart and hardly couple, so they would be paramagnetic at all but the lowest temperatures.", "The gap depends on the order: in r²SCAN+U and on the same k-points, another state, with opposed spins and no net moment, has a gap that is 0.07 eV wider.", "The electrons with a U may settle in several states, and this is the lowest that a search found in this cell.", "The ground state's band edges weren't searched for again with spin–orbit coupling, so its gap with that may be too wide."]}, "run_times": {"this_property": ["r²SCAN+U single point with electric field gradients (20 atoms, 48 k-points, spin-polarised): 2.8 min on 16 vCPUs (Intel Xeon).", "r²SCAN+U single point (20 atoms, 48 k-points, spin-polarised): 3.1 min on 16 vCPUs (Intel Xeon).", "Together these used 94 vCPU-minutes."]}}